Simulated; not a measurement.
{"formula": "KLiSnF6", "space_group": "P-31c", "property": "effective masses", "method": {"name": "r²SCAN without spin–orbit coupling or phonons, as the bare bands' conductivity masses, averaged over each edge's carriers at 300 K", "program": "The DFT code and BoltzTraP2 26.3.1", "known_error": "We have no test on bands as narrow as its holes', whose masses depend strongly on the functional, and whose real carriers often hop as small polarons, while in our tests the electrons' masses of 12 semiconductors were 8% off HSE06's."}, "notes": ["A carrier's mass is the harmonic mean over directions.", "The distance to the next band is the least at one k-point, among the states within 0.1 eV of the edge.", "A density-of-states mass gives the effective density of states at 300 K, and can lie under the conductivity mass where a band isn't parabolic.", "Values are capped at 50 mₑ. A heavier mass is only rough, and the interpolation's noise can make it far too light.", "The remaining notes are on the crystal's structure and ground state.", "The gap of a halide in r²SCAN is typically 25 to 35% too narrow, by our tests."], "structure": {"cell": {"a": 5.313, "c": 11.498}, "sites": [["K", "2b", 0, 0, 0], ["Li", "2c", "1/3", "2/3", 0.25], ["Sn", "2d", "2/3", "1/3", 0.25], ["F", "12i", 0.0091, 0.3773, 0.6539]], "relaxed_in": "r²SCAN", "starting_structure": "a calculated one from the Alexandria database"}, "values": {"electron_mass_mₑ": 0.8, "electron_masses_by_direction_mₑ": {"in the ab plane": 0.77, "along c": 0.88}, "electron_density_of_states_mass_mₑ": 0.79, "effective_density_of_conduction_states_at_300_K_per_cm3": 1.8e+19, "conduction_bottom_at": "Γ", "distance_to_the_next_conduction_band_eV": 0.43, "hole_mass_mₑ": "over 50", "hole_masses_by_direction_mₑ": {"in the ab plane": 50, "along c": "over 50"}, "hole_density_of_states_mass_mₑ": 41, "effective_density_of_valence_states_at_300_K_per_cm3": 6.7e+21, "valence_top_at": "M", "distance_to_the_next_valence_band_eV": 0.0}, "ground_state": {"method": "r²SCAN", "program": "dft", "energy_above_hull_meV_per_atom": 14, "magnetic_order": "none"}, "notes_on_the_results": {"notes": ["Holes, whose edge lies at M: 49.9 mₑ in the ab plane and 65 along c, with a harmonic mean of 54. Their density-of-states mass, with all bands and valleys, is 41.3 mₑ. At the edge's own wavevector, the next band lies 0.04 eV lower. Among the states within 0.1 eV of the edge, that vertical distance falls to zero."]}, "run_times": {"this_property": ["r²SCAN single point with band energies, 3 runs (18 atoms, 48 k-points): from 5 s (bands at 1 k-point) to 16 s (bands at 35 k-points) on 4 vCPUs (AMD EPYC), summing to 28 s.", "r²SCAN single point with band energies, 4 runs (18 atoms, 48 k-points): from 6 s (bands at 52 k-points) to 27 s (bands at 320 k-points) on 16 vCPUs, summing to 72 s.", "BoltzTraP2, band interpolation and Boltzmann transport (18 atoms, 19 bands, 120 irreducible k-points): 31 s on 4 vCPUs (Intel Xeon).", "Together these used 23 vCPU-minutes."]}}